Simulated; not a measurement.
{"formula": "Ca3InN3", "space_group": "P6_3/m", "property": "spin–orbit splittings at the band edges", "method": {"name": "r²SCAN with spin–orbit coupling", "program": "dft", "known_error": "In our tests on 11 semiconductors with no atom heavier than tellurium, r²SCAN's split-off energies were typically 5% under the measured ones (in Carrier and Wei, arXiv:cond-mat/0403409), while its gaps are usually too narrow, and its spin splittings have had only one test against measurement (Sakano et al., arXiv:1205.3005)."}, "notes": ["The bands, and so the gap, were made self-consistent with spin–orbit coupling, with no atom moved.", "The crystal has an inversion, which with time reversal keeps every level twofold, so no band's spins are split.", "Coordinates of k are in the reciprocal axes of the conventional cell."], "structure": {"cell": {"a": 7.42, "c": 5.047}, "sites": [["Ca", "6h", 0.3396, 0.0652, 0.25], ["In", "2c", "1/3", "2/3", 0.25], ["N", "6h", 0.0663, 0.6974, 0.25]], "relaxed_in": "r²SCAN", "starting_structure": "a calculated one from the Materials Project"}, "values": {"r²SCAN_gap_without_the_coupling_eV": 0.9, "r²SCAN_gap_with_the_coupling_eV": 0.9, "valence_top_at": "near k = (0.38, 0.06, 0)", "conduction_bottom_at": "Γ", "valence_spin_splitting_meV": 0, "valence_spin_splitting_coefficient_α_eV_Å": 0, "conduction_spin_splitting_meV": 0, "conduction_spin_splitting_coefficient_α_eV_Å": 0}, "ground_state": {"method": "r²SCAN", "program": "dft", "energy_above_hull_meV_per_atom": 76, "magnetic_order": "none"}, "notes_on_the_results": {"notes": ["Without the coupling, neither edge is a threefold level that lies clear of the other bands, so no split-off energy is given.", "The remaining notes are on the crystal's structure and ground state.", "Another structure of this formula, one built by analogy with a form of Ca₃AlN₃, in space group P2_1/c, lies 19 meV per atom below the crystal.", "At its size, the gap in r²SCAN is typically 20 to 40% too narrow, by our tests, and can be under half the real one."]}, "run_times": {"this_property": ["r²SCAN+SOC single point with band energies (14 atoms, 96 k-points, with a search for the band edges over many further k-points): 11 s on 16 vCPUs (AMD EPYC)."]}}